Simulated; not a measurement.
{"kind": "the pinning of a ferroelectric domain wall by a point defect", "material": "LiNbO₃", "phase": "the lithium niobate structure (R3c, on hexagonal axes), whose non-polar parent is R-3c", "condition": "on its own relaxed lattice", "wall": "180° wall on (11-20), the Y wall", "defect": "Mo in place of Nb, with a charge of +1", "site": "at (0, 0, 0) of the non-polar parent's rhombohedral cell", "method": "Plane-wave PAW DFT at 0 K, with no applied field and no zero-point energy, in our DFT code, whose builds are named with the runs below. The main method is r²SCAN+rVV10, on whose forces the structures were relaxed. The periodic cell has 220 sites and two walls, and is 28 Å long. Its vectors are held at the clean cell's, midway through a step. The defect repeats every 8.9 Å along the wall, one to 82 Å², and every energy is for that area. A uniform background balances its charge, with no correction. Its images make a charged sheet, whose field can attract a wall that is more polarisable than a domain. One wall was put at 4 places, 2.6 Å apart. At each, the defect began on its own site, wherever the switching had carried that, and its diffusion wasn't searched. Deep in a domain the defect lies 9.0 Å or more from either wall. Each time DFT relaxed it, the learned potential PET-MAD then relaxed 11 shaken copies, and DFT tried the lowest other forms that it found, and those from the wall's other places, if any. A wall's stated distance leaves out any slide or lean of under a fifth of a step. At its lowest place, the host's moves and any empty site count from a clean cell whose wall lies only about there, which can shift them by 0.1 Å or more. A climbing elastic band joins each place to the next. It began on the clean wall's path, and on another too where PET-MAD found a lower one from other orders of the moving rows. The values in r²SCAN, PBEsol, LDA and HSE06 are single points on the main method's structures, stretched to each one's own lattice, which tend to agree better than separate relaxations would. A step has separate humps for Li's and Nb's crossings, and the LDA's higher one can differ from the main method's, so no barrier is given in the LDA, and its energies at the bands' tops may lie under its own tops. Our DFT code's energies are on a shifted 2×2×1 k-mesh, at a cutoff of 540 eV (510 in HSE06). Its search for lower electronic states was on for each of those points, which were closed shells, without spin.", "numerical_checks": "For 55 cases in AlN, GaN and ZnO, a cell of 1.5 or 2 times the area, with longer columns, changed 54 bindings by 0.012 eV on average (7% of their mean size, and 0.15 eV at most, though some under 0.04 eV rose by half or more), and one by 0.22 eV, or 46% (GaN's N vacancy with a charge of +3, which took another form in the wider cell). But the barrier through the defect, less the clean wall's, fell in 46 of the 47 that have one, on average by about 100% of its mean size, and in nine enough to change its sign. For three defects in PbTiO₃, at 2.25 times the area, those two changes were 27% and 87%. For six at HfO₂'s Pbca wall, at twice the area, they were 7% and 104%, and for a charged vacancy the second changed sign. At another of HfO₂'s (010) walls three bindings fell by 8 to 38%, most for a charged vacancy that had held the wall partway through a step. So barriers, and such bindings, hold only for the cell that is named. Other walls of fluorites, and the niobates, hadn't been compared so. In 16 cases VASP's bindings on the same structures differed by 4% on average. Three times as many shaken copies changed none of 15 defects in AlN, HfO₂ and PbTiO₃ by over 1 meV, but shakes can miss a lower form altogether. Only fluorites can have had such starts, and the method says if they did. ", "series": ["The 180° wall on (11-20), the Y wall, in LiNbO₃, on its own relaxed lattice, with a defect at (0, 0, 0) of the non-polar parent's rhombohedral cell, in a supercell of 220 sites, changing the defect"], "lab_check": "No measured barrier or binding energy was found, nor any directly measured wall energy, so those are unchecked. The main method met all three marks on walls' structure, which were set beforehand. Across LiNbO₃'s Y wall Nb's shift changes by 55.5 pm, against an imaged 55 (1% more), and goes from −90% to +90% in 4.8 Å, against 2.6 to 5.2 (arXiv:1807.06525). The Y wall is 11% lower than the X wall, and is the one that real domains favour (as quoted in arXiv:1611.02059).", "frame": "The wall lies in the xy plane, with the domain A above it and B below, and a step moves it upwards, so that B grows. From the non-polar parent, A's cations are shifted against its anions towards +x, and B's towards −x, and at a 90° wall both towards +z as well. A row is a line of atoms along x.", "meanings": "The binding energy is how far the lowest of the wall's places lies below the defect deep in the domain that it prefers. It's about zero or negative for a defect that repels the wall. The highest climb is the largest rise from any place to a later one as the wall passes, where steps beyond those calculated are taken to have the clean barrier.", "binding_energy_eV": {"r²SCAN+rVV10": -0.025, "r²SCAN": -0.02, "PBEsol": -0.021, "LDA": -0.025, "HSE06": -0.019}, "energy_deep_in_B_less_that_deep_in_A_eV": {"r²SCAN+rVV10": 0.0, "r²SCAN": -0.001, "PBEsol": 0.0, "LDA": 0.002, "HSE06": -0.002}, "clean_wall's_barrier_eV": {"r²SCAN+rVV10": 0.212, "r²SCAN": 0.214, "PBEsol": 0.172}, "barrier_of_the_step_through_the_defect_upwards_and_downwards_eV": {"r²SCAN+rVV10": [0.257, 0.256], "r²SCAN": [0.25, 0.249], "PBEsol": [0.21, 0.209], "HSE06": [0.246, 0.243]}, "highest_climb_to_pass_the_defect_upwards_and_downwards_eV": {"r²SCAN+rVV10": [0.282, 0.282], "r²SCAN": [0.269, 0.27], "PBEsol": [0.231, 0.23], "HSE06": [0.263, 0.265]}, "as_the_wall_passes": {"states": ["defect deep in A", "wall 3.9 Å below the defect", "top of band 1", "wall 1.3 Å below the defect", "top of band 2", "wall 1.3 Å above the defect", "top of band 3", "wall 3.8 Å above the defect", "defect deep in B"], "energies_eV": {"r²SCAN+rVV10": [0.0, 0.028, 0.202, 0.025, 0.282, 0.026, 0.203, 0.029, 0.0], "r²SCAN": [0.0, 0.028, 0.2, 0.019, 0.269, 0.02, 0.2, 0.027, -0.001], "PBEsol": [0.0, 0.023, 0.164, 0.021, 0.231, 0.022, 0.165, 0.025, 0.0], "LDA": [0.0, 0.025, 0.148, 0.032, 0.237, 0.032, 0.15, 0.029, 0.002], "HSE06": [0.0, 0.029, 0.202, 0.017, 0.263, 0.02, 0.202, 0.028, -0.002]}}, "in_r²SCAN+rVV10": {"clean_wall_energy_mJ_per_m2": 174, "single_domain": {"lattice_Å": {"a": 5.117, "c": 13.838}, "change_of_polarisation_as_the_wall_passes_by_Berry_phases_µC_per_cm2": 165.4}, "deep_in_A": {"Mo in place of Nb": {"distances_to_the_nearest_counter_ions_Å": [1.79, 1.79, 1.8, 2.07, 2.09, 2.09], "Bader_charge": 2.88}, "furthest_move_of_a_host_atom": "O, by 0.12 Å"}, "deep_in_B": {"Mo in place of Nb": {"distances_to_the_nearest_counter_ions_Å": [1.79, 1.79, 1.8, 2.07, 2.09, 2.09], "Bader_charge": 2.88}, "furthest_move_of_a_host_atom": "O, by 0.12 Å"}, "at_the_lowest_of_the_wall's_places": {"Mo in place of Nb": {"distances_to_the_nearest_counter_ions_Å": [1.79, 1.8, 1.85, 1.92, 2.1, 2.15], "Bader_charge": 2.88}, "furthest_move_of_a_host_atom": "Nb, by 0.15 Å"}}, "from_the_last_filled_level_to_the_first_empty_one_on_the_k-mesh_deep_in_A_deep_in_B_and_at_the_lowest_place_eV": {"r²SCAN+rVV10": [3.31, 3.32, 3.16], "HSE06": [4.28, 4.29, 4.12], "with_the_walls_and_no_defect": {"r²SCAN+rVV10": 3.61, "HSE06": 4.6}}, "structure_in_r²SCAN+rVV10": {"about": "The atoms within 3.9 Å of the defect at the lowest of the wall's places, in Å from it.", "atoms": ["Mo 0.000 0.000 0.000", "O 0.881 1.463 -0.552", "O 0.964 -1.275 -0.829", "O 0.809 -0.153 1.654", "O -1.315 0.182 -1.386", "O -1.381 -1.395 0.757", "O -1.384 1.288 1.030", "Li -2.962 0.021 0.116", "Li 0.426 1.517 -2.545", "Li -0.774 2.958 0.170", "Li -0.727 -1.394 2.650", "Li 1.623 -2.928 0.089", "Li 1.548 1.509 2.631", "Li -1.944 -1.449 -2.468", "O 0.872 -2.868 1.964", "O 1.121 -0.133 -3.410", "O -1.202 2.916 -1.785", "O 0.846 3.133 1.628", "O -1.318 -3.081 -1.508", "Nb 2.150 -1.519 -2.599", "O 3.149 1.640 1.077", "Nb -2.366 -2.872 0.145", "O 3.196 -1.640 1.018", "Nb 2.281 -1.455 2.671", "Nb 2.261 3.069 0.169", "O 3.382 -0.011 -1.789", "Nb -2.314 1.533 2.634", "Li 3.834 0.019 0.158", "Nb -2.580 1.495 -2.486"]}, "run_times": ["r²SCAN+rVV10 relaxation of the unit cell in our DFT code, with starts or steps proposed by the learned potential PET-MAD, and its Berry phases (10 atoms): 77 s on 8 vCPUs (AMD EPYC).", "r²SCAN+rVV10 relaxations and elastic bands of a clean wall in our DFT code, with starts or steps proposed by the learned potential PET-MAD (110 atoms): 1,343 s on 8 vCPUs (AMD EPYC).", "r²SCAN+rVV10 single points in our DFT code, with a search for lower electronic states, 3 runs (110 to 220 atoms): 279 to 2,254 s each on 16 vCPUs (AMD EPYC, Intel Xeon).", "r²SCAN+rVV10 relaxations and elastic bands of the clean wall in the defect's cell, in our DFT code, with starts or steps proposed by the learned potential PET-MAD (220 atoms): 1,283 s on 32 vCPUs (AMD EPYC).", "r²SCAN+rVV10 relaxations of the defect with the wall at one place, in our DFT code, with starts or steps proposed by the learned potential PET-MAD, 6 runs (220 atoms): 250 to 599 s each on 16 vCPUs (AMD EPYC, Intel Xeon).", "r²SCAN+rVV10 relaxations in our DFT code, where the defect's forms at the wall's places differed, from each other's: 4 s on 16 vCPUs (AMD EPYC).", "r²SCAN+rVV10 elastic bands of one step of the wall, in our DFT code, with starts or steps proposed by the learned potential PET-MAD, 3 runs (220 atoms): 1,690 to 3,393 s each on 16 vCPUs (AMD EPYC, Intel Xeon).", "r²SCAN relaxation of the unit cell in our DFT code, with starts or steps proposed by the learned potential PET-MAD, and its Berry phases (10 atoms): 94 s on 8 vCPUs (AMD EPYC).", "r²SCAN single points in our DFT code, with a search for lower electronic states, 2 runs (220 atoms): 487 to 1,067 s each on 16 vCPUs (AMD EPYC).", "PBEsol relaxation of the unit cell in our DFT code, with starts or steps proposed by the learned potential PET-MAD, and its Berry phases (10 atoms): 50 s on 8 vCPUs (AMD EPYC).", "PBEsol single points in our DFT code, with a search for lower electronic states, 2 runs (220 atoms): 149 to 285 s each on 16 vCPUs (AMD EPYC).", "LDA relaxation of the unit cell in our DFT code, with starts or steps proposed by the learned potential PET-MAD, and its Berry phases (10 atoms): 43 s on 8 vCPUs (AMD EPYC).", "LDA single points in our DFT code, with a search for lower electronic states, 2 runs (220 atoms): 140 to 372 s each on 16 vCPUs (AMD EPYC).", "HSE06 relaxation of the unit cell in our DFT code, with starts or steps proposed by the learned potential PET-MAD (10 atoms): 138 s on 8 vCPUs (AMD EPYC).", "HSE06 single points in our DFT code, with a search for lower electronic states (220 atoms): 99 s on one H200.", "HSE06 single points in our DFT code, with a search for lower electronic states (220 atoms): 156 s on one H100."]}